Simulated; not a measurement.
{"formula": "LiMnO(PO4)", "space_group": "P-1", "property": "relaxed structure and formation energy", "method": {"name": "r²SCAN+U (U = 1.7 eV on Mn)", "program": "dft", "known_error": "On oxides and halides with a U in our tests, it missed measured formation enthalpies by 0.03 eV per atom and volumes by 1% on average. Its competing phases and elements may have used any of our builds. Put on one zero, their energies agreed within 0.13 meV per atom in nine of ten, but about one magnetic run in fifty ended in another state."}, "notes": ["A learned potential took the relaxation's first steps, and DFT finished it. No distortion of lower symmetry was looked for, except any that an order of spins or orbitals brings, so the crystal may be unstable against one.", "The hull is built from a list of measured and predicted phases of these elements, in the same method. Most of those were relaxed by a learned potential and then loosely by DFT, which in a few left the potential's cell as it was.", "The energies of the metals with a U, and of O₂, F₂ and Cl₂, each have a shift that is fitted to measured formation enthalpies.", "A label such as Mn1 counts that element's sites, in the structure's order.", "The formation energy is relative to bcc Li, Mn's fitted energy, black P (measured enthalpies usually start from red P or else from white P, which lies higher) and O₂'s fitted energy.", "Our list of phases has no other structure of this formula, so none was compared.", "The relaxed crystal is itself among the listed phases, one from the Materials Project.", "Its gap is called direct or indirect in the zone of the magnetic cell, which is twice as large as the crystal's primitive cell and folds its bands.", "In our tests on oxides, the gap in r²SCAN with a U missed measured ones by 0.5 eV on average, and was about as often too wide as too narrow.", "r²SCAN+U can choose the wrong magnetic order, or give one to a crystal that really has none."], "values": {"formation_energy_eV_per_atom": -2.271, "energy_above_hull_meV_per_atom": 18, "band_gap_eV": 1.53, "gap_is_direct": false, "least_direct_gap_eV": 1.59, "density_g_per_cm3": 3.61, "volume_Å3_per_atom": 9.94, "magnetic_order": "antiferromagnetic", "kind_of_order_is_decided_in_this_method": true, "net_moment_μB_per_formula_unit": 0.0, "dimensions_of_bonding": 3, "is_polar": false, "nearest_neighbours_Å": {"P–O": 1.53, "Mn–O": 1.81, "Li–O": 1.89}, "neighbours": {"Li": "6 O at 1.89 to 2.48 Å", "Mn1 and Mn2": "6 O at 1.81 to 1.94 Å [MnO₆ octahedron, angles 85 to 95°]", "P": "4 O (1 at 1.53, 2 at 1.54 and 1 at 1.55 Å)", "O1": "2 Mn at 1.81 and 1.82 Å and 1 Li at 1.89 Å", "O2": "1 P at 1.55 Å, 1 Mn at 1.94 Å and 2 Li at 2.09 and 2.48 Å", "O3 and O4": "1 P at 1.54 Å, 1 Mn at 1.92 to 1.94 Å and 1 Li at 2.02 to 2.20 Å", "O5": "1 P at 1.53 Å, 1 Mn at 1.90 Å (P–O–Mn 147°) and 1 Li at 2.40 Å"}, "shortest_distances_of_other_pairs_Å": {"Li–Mn": 2.93, "Mn–Mn": 3.41, "Li–Li": 3.45}, "lowest_mixture_of_other_formulas": [{"formula": "LiMnP2O7", "space_group": "P2_1", "share_of_atoms": 0.55, "formation_energy_eV_per_atom": -2.442, "structure_is_from": "the Materials Project"}, {"formula": "MnO2", "space_group": "P4_2/mnm", "share_of_atoms": 0.225, "formation_energy_eV_per_atom": -1.836, "structure_is_from": "the Materials Project"}, {"formula": "Li3PO4", "space_group": "Pmn2_1", "share_of_atoms": 0.2, "formation_energy_eV_per_atom": -2.662, "structure_is_from": "the Materials Project"}, {"formula": "O2", "share_of_atoms": 0.025}], "energy_above_that_mixture_meV_per_atom": 18}, "structure": {"cell": {"a": 5.089, "b": 5.196, "c": 6.82, "alpha": 106.54, "beta": 106.98, "gamma": 99.7}, "sites": [["Li", "2i", 0.2751, 0.6523, 0.2514], ["Mn", "1a", 0, 0, 0], ["Mn", "1b", 0, 0, 0.5], ["P", "2i", 0.3217, 0.649, 0.757], ["O", "2i", 0.1016, 0.9466, 0.2601], ["O", "2i", 0.1054, 0.666, 0.8764], ["O", "2i", 0.2583, 0.7874, 0.5831], ["O", "2i", 0.3094, 0.3412, 0.648], ["O", "2i", 0.3739, 0.2281, 0.0744]], "relaxed_in": "r²SCAN+U (U = 1.7 eV on Mn)", "before_relaxation": {"source": "a calculated one from the Materials Project", "space_group": "P-1", "cell": {"a": 5.18, "b": 5.279, "c": 6.938, "alpha": 106.74, "beta": 107.47, "gamma": 98.96}, "sites": [["Li", "2i", 0.2711, 0.6458, 0.2411], ["Mn", "1a", 0, 0, 0], ["Mn", "1b", 0, 0, 0.5], ["P", "2i", 0.3227, 0.6463, 0.7572], ["O", "2i", 0.104, 0.9474, 0.2614], ["O", "2i", 0.1156, 0.6689, 0.8818], ["O", "2i", 0.2529, 0.7788, 0.5819], ["O", "2i", 0.3108, 0.3391, 0.6536], ["O", "2i", 0.3716, 0.2343, 0.08]]}}, "notes_on_the_results": {"notes": ["Through its 6 O, Li shares edges with 1 Li, 3 Mn and 1 P, and corners with 1 Mn and 3 P. Through its 6 O, Mn1 shares edges with 4 Li, and corners with 2 Mn (Mn–O–Mn 140°) and 4 P. Through its 6 O, Mn2 shares edges with 2 Li, and corners with 2 Li, 2 Mn (Mn–O–Mn 140°) and 4 P. Through its 4 O, P shares an edge with 1 Li, and corners with 3 Li and 4 Mn.", "Occupations of the d shells' natural orbitals, out of 1 for each spin, with U = 1.7 eV on Mn: Mn1, majority 0.99 × 3, 0.46, 0.40 and minority 0.35, 0.27, 0.22, 0.14, 0.10; Mn2, majority 0.99 × 3, 0.47, 0.41 and minority 0.35, 0.27, 0.21, 0.14, 0.10."]}, "run_times": {"relaxation_and_ground_state": ["r²SCAN+U single point, 19 runs (spin-polarised): from 6 s (16 atoms, 72 k-points, light settings) to 26 s (32 atoms, 140 k-points) on 16 vCPUs, summing to 3.7 min.", "r²SCAN+U single point (16 atoms, 72 k-points, light settings): 19 s on 4 vCPUs (AMD EPYC).", "r²SCAN+U relaxation, 4 runs (spin-polarised): from 17 s (16 atoms, 72 k-points, 6 steps) to 37 s (16 atoms, 140 k-points, 9 steps) on 16 vCPUs (AMD EPYC), summing to 1.9 min.", "r²SCAN+U single point with band energies, 3 runs (32 atoms, 140 k-points, spin-polarised): from 27 s (bands at 15 k-points) to 47 s (bands at 116 k-points) on 16 vCPUs (AMD EPYC), summing to 1.8 min.", "Together these used 2.0 vCPU-hours."]}}